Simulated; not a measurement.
{"formula": "BaSrAuZn", "space_group": "Amm2", "property": "Mössbauer parameters", "of": {"nucleus": "197Au"}, "method": {"name": "r²SCAN", "program": "dft", "known_error": "Those of linear gold(I) were 11 to 38% too small, and those of square-planar gold(III) up to 1.9 mm/s off, most of all where the measured one is near zero."}, "notes": ["Spin–orbit coupling is left out, which can move the gradients at and beside Au. In our tests it moved some heavy elements' by next to nothing, and Bi's in Bi₂Se₃ by over half.", "The line was fitted to shifts from −1.47 to +2.45 mm/s, so one outside that range may be further off."], "values": {"sites": {"Au": {"isomer_shift_mm_per_s": null, "quadrupole_splitting_mm_per_s": -1.77, "Vzz_1e21_V_per_m2": -16.4, "asymmetry": 0.3, "Vzz_axis": "along a"}}}, "structure": {"cell": {"a": 4.6, "b": 4.697, "c": 12.065}, "sites": [["Ba", "2a", 0, 0, 0], ["Sr", "2b", 0.5, 0, 0.2839], ["Au", "2a", 0, 0, 0.7084], ["Zn", "2b", 0.5, 0, 0.593]], "relaxed_in": "r²SCAN", "starting_structure": "a calculated one from the Alexandria database"}, "ground_state": {"method": "r²SCAN", "program": "dft", "energy_above_hull_meV_per_atom": 23, "magnetic_order": "none"}, "notes_on_the_results": {"notes": ["The parameters are for atoms at rest. Velocities are for the γ ray of 77.3 keV. The splitting has the sign of eQVzz, for the ground level's tabulated quadrupole moment Q of +547 mb (Stone, IAEA, INDC(NDS)-0833, 2021).", "At Au the isomer shift comes out as +6.11 mm/s.", "By Löwdin's projections in the DFT code, Au's d orbitals hold 9.72 electrons, and dxy + dx²−y² − (dxz + dyz)/2 − dz² is 0.00, with z along the axis of Vzz. These counts move charge from anions to cations, so they compare only between sites with like neighbours, and to about 0.03 electron. A positive imbalance makes Vzz more positive, but uneven p orbitals, which aren't counted, often outweigh it.", "The isomer shift is against a source in Pt, from the density at the nucleus by a straight line that is fitted to the measured shifts of 12 sites. It misses those by nearly a fifth of their range, so the shift isn't given as a value."]}, "run_times": {"this_property": ["r²SCAN single point with electric field gradients (4 atoms, 7,800 k-points): 81 s on 16 vCPUs (Intel Xeon).", "r²SCAN single point with electric field gradients on a coarser k-mesh as a check (4 atoms, 3,240 k-points): 90 s on 4 vCPUs (Intel Xeon).", "r²SCAN single point (4 atoms, 1,600 k-points): 38 s on 4 vCPUs (AMD EPYC).", "Together these used 30 vCPU-minutes."]}}